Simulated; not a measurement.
{"formula": "Ba2BiCu3O6", "space_group": "P4/mmm", "property": "magnetic moments under pressure", "method": {"name": "r²SCAN, from cells of slightly less and more volume with the shape and atoms relaxed, at 0 K", "program": "dft", "known_error": "In our tests of r²SCAN on three strongly magnetic metals, the net moment's fall with pressure was within 12% of the measured one in two of them, but three times too small in YFe₂, and in 29 crystals whose d ln m/d ln V was 1 or more, another meta-GGA found no magnetic order in half, and typically differed by a factor of two in the rest."}, "notes": ["The values leave out spin–orbit coupling.", "The remaining notes are on the crystal's structure and ground state.", "r²SCAN binds monovalent Cu in oxides too weakly against divalent Cu and the metal, by about 0.1 eV for each Cu atom in our test against measurement. So it makes Cu₂O unstable against CuO and Cu, though the real one is stable.", "Without a U, r²SCAN can turn an insulating oxide or halide with moments into a metal.", "r²SCAN can give a metal moments that are too large, or that the real one lacks, and can choose the wrong order."], "caution": "Some of these results are doubtful; see the notes after them.", "structure": {"cell": {"a": 3.885, "c": 12.002}, "sites": [["Ba", "2g", 0, 0, 0.3089], ["Bi", "1a", 0, 0, 0], ["Cu", "1d", 0.5, 0.5, 0.5], ["Cu", "2h", 0.5, 0.5, 0.1445], ["O", "2h", 0.5, 0.5, 0.3505], ["O", "4i", 0, 0.5, 0.1301]], "relaxed_in": "r²SCAN", "starting_structure": "a calculated one from the Alexandria database"}, "values": {"log_moment_slope_with_log_volume": null, "hydrostatic_bulk_modulus_GPa": 93.9}, "ground_state": {"method": "r²SCAN", "program": "dft", "energy_above_hull_meV_per_atom": 36, "magnetic_order": "antiferromagnetic"}, "notes_on_the_results": {"notes": ["With 2% less and more volume (steps of 0.02 in ln V), and the shape and atoms relaxed, in the same magnetic order, the pressure changes by +2.00 and −1.75 GPa, which is a bulk modulus of 93.9 GPa. Each 1% of volume changes a by 0.20% and c by 0.60%.", "The integral of the spin density's size, which is 0.11 μB per atom, changes by +1.08% when squeezed and by −1.86% when stretched. Those make no single slope, as where the spin state changes. The squeezed side alone gives a d ln m/d ln V of −0.54 and the stretched side −0.93, and neither counts as a result."]}, "run_times": {"this_property": ["r²SCAN relaxation in a fixed cell, 5 runs (24 atoms, 256 k-points, spin-polarised): from 55 s (2 steps) to 2.0 min (5 steps) on 16 vCPUs (AMD EPYC), summing to 7.8 min."]}}